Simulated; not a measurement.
{"formula": "GeI2O6F2", "space_group": "P2_1", "property": "relaxed structure and formation energy", "method": {"name": "r²SCAN+rVV10", "program": "our DFT code", "known_error": "On layered crystals in our tests, it missed measured formation enthalpies by 0.08 eV per atom and volumes by 1.9% on average. Its competing phases and elements may have used any of our builds. Put on one zero, their energies agreed within 0.13 meV per atom in nine of ten, but about one magnetic run in fifty ended in another state."}, "notes": ["A learned potential took the relaxation's first steps, and DFT finished it. No distortion of lower symmetry was looked for, except any that an order of spins or orbitals brings, so the crystal may be unstable against one.", "The values with spin–orbit coupling rest on a further run, with no atom moved. All the others leave it out. In our tests on six compounds, our DFT code and VASP differed by 0.01 eV per atom on average in the coupling's effect on the formation energy.", "The hull is built from a list of measured and predicted phases of these elements, in the same method. Most of those were relaxed by a learned potential and then loosely by DFT, which in a few left the potential's cell as it was.", "A label such as I1 counts that element's sites, in the structure's order.", "Our list of phases has no other structure of this formula, so none was compared.", "The gap in r²SCAN+rVV10 is typically 20 to 30% too narrow, by our tests."], "values": {"formation_energy_eV_per_atom": -1.067, "energy_above_hull_meV_per_atom": 0, "cohesive_energy_eV_per_atom": 3.42, "band_gap_eV": 4.19, "gap_is_direct": false, "least_direct_gap_eV": 4.26, "density_g_per_cm3": 5.25, "volume_Å3_per_atom": 13.24, "magnetic_order": "none", "formation_energy_with_spin_orbit_eV_per_atom": -1.055, "band_gap_with_spin_orbit_eV": 4.12, "least_direct_gap_with_spin_orbit_eV": 4.21, "dimensions_of_bonding": 2, "is_polar": true, "nearest_neighbours_Å": {"Ge–F": 1.79, "I–O": 1.81}, "neighbours": {"Ge": "2 F at 1.79 and 1.82 Å and 4 O (1 at 1.86, 2 at 1.88 and 1 at 1.90 Å) [GeF₂O₄ octahedron, angles 85 to 94°]", "I1 and I2": "4 O (3 at 1.81 to 1.86 and 1 at 2.33 to 2.40 Å) [IO₃ trigonal pyramid]", "O1, O2, O4 and O6": "1 I at 1.84 to 1.86 Å and 1 Ge at 1.86 to 1.90 Å (I–O–Ge 135 to 137°)", "O3 and O5": "2 I (1 at 1.81 to 1.82 and 1 at 2.33 to 2.40 Å) (102 to 105° apart)", "F1 and F2": "1 Ge at 1.79 to 1.82 Å"}, "lowest_mixture_of_other_formulas": [{"formula": "IO2F", "space_group": "P2_12_12_1", "share_of_atoms": 0.727, "formation_energy_eV_per_atom": -0.747, "structure_is_from": "the Materials Project"}, {"formula": "GeO2", "space_group": "P4_2/mnm", "share_of_atoms": 0.273, "formation_energy_eV_per_atom": -1.903, "structure_is_from": "the Materials Project"}], "energy_above_that_mixture_meV_per_atom": -5}, "structure": {"cell": {"a": 5.203, "b": 9.444, "c": 6.154, "beta": 105.61}, "sites": [["Ge", "2a", 0.1892, 0, 0.292], ["I", "2a", 0.1979, 0.3923, 0.3649], ["I", "2a", 0.4228, 0.6172, 0.0487], ["O", "2a", 0.0501, 0.88, 0.471], ["O", "2a", 0.1332, 0.6062, 0.7988], ["O", "2a", 0.1472, 0.5777, 0.2852], ["O", "2a", 0.3309, 0.1281, 0.1212], ["O", "2a", 0.4851, 0.4323, 0.1236], ["O", "2a", 0.4844, 0.4025, 0.6178], ["F", "2a", 0.0901, 0.8743, 0.0665], ["F", "2a", 0.2866, 0.127, 0.5208]], "relaxed_in": "r²SCAN+rVV10", "before_relaxation": {"source": "a guess, made by putting other elements into another crystal's structure, and relaxing or resizing it with learned potentials", "space_group": "P2_1", "cell": {"a": 5.225, "b": 9.743, "c": 6.188, "beta": 105.39}, "sites": [["Ge", "2a", 0.1928, 0, 0.2872], ["I", "2a", 0.196, 0.3935, 0.3692], ["I", "2a", 0.4166, 0.6118, 0.0546], ["O", "2a", 0.052, 0.8822, 0.4646], ["O", "2a", 0.1276, 0.6039, 0.8029], ["O", "2a", 0.1429, 0.5745, 0.289], ["O", "2a", 0.336, 0.1231, 0.1155], ["O", "2a", 0.4768, 0.431, 0.13], ["O", "2a", 0.483, 0.4027, 0.6225], ["F", "2a", 0.0937, 0.8784, 0.062], ["F", "2a", 0.2912, 0.123, 0.515]]}}, "notes_on_the_results": {"notes": ["Through its 4 O and 2 F, Ge shares corners with 4 I. Through its 4 O, each I shares an edge with 1 I, and corners with 2 Ge.", "The strongest bonds, judged by their lengths, form layers, and the shortest contact between those is I–F at 2.68 Å.", "The formation energy is relative to diamond Ge, solid I₂, O₂ molecules and F₂ molecules.", "The relaxed crystal is itself among the listed phases, one built by analogy with a form of SnI₂O₆F₂.", "No moments survive from a start with parallel spins.", "The band gap is indirect, from Γ to the zone-boundary point k = (0, 0, 0.5). The least direct gap lies at a point near k = (0.4, 0.05, 0.02). Here k is in the reciprocal axes of the conventional cell."]}, "run_times": {"relaxation_and_ground_state": ["The learned potential PET-MAD, first guess at the structure, which DFT may not use (22 atoms): 15 s on 4 vCPUs (AMD EPYC).", "Our DFT code, r²SCAN+rVV10 single point (22 atoms, 40 k-points, spin-polarised): 22 s on 16 vCPUs (Intel Xeon).", "Our DFT code, r²SCAN+rVV10 single point (22 atoms, 24 k-points): 24 s on 4 vCPUs (Intel Xeon).", "Our DFT code, r²SCAN+rVV10 relaxation, 2 runs (22 atoms): 25 s (120 k-points, 2 steps) and 39 s (40 k-points, 11 steps) on 16 vCPUs (Intel Xeon).", "Our DFT code, r²SCAN+rVV10 single point with band energies, 3 runs (22 atoms, 40 k-points): from 13 s (bands at 98 k-points) to 20 s (bands at 43 k-points) on 16 vCPUs, summing to 50 s.", "Our DFT code, r²SCAN+rVV10+SOC single point with band energies (22 atoms, 24 k-points, bands at 13 k-points): 20 s on 16 vCPUs (Intel Xeon).", "Together these used 44 vCPU-minutes."]}}